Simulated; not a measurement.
{"material": "amorphous Si₅₂Y₂₃Al₁₈Ba₇ oxynitride with 33% N", "family": "silicate glasses and oxynitrides", "design": {"base": "Si", "second": "Ba", "second_percent": 7, "third": "Al", "third_percent": 18, "fourth": "Y", "fourth_percent": 23, "nitrogen": 33}, "nominal_atomic_percent": {"Al": 7.26, "Ba": 2.82, "N": 19.7, "O": 39.99, "Si": 20.96, "Y": 9.27}, "method": "One cell of this glass, which learned potentials quenched from the melt and DFT then relaxed. One cell's values scatter about the glass's. Springs kept the hot anions from pairing. So fast a quench leaves more disorder than a real glass has, and the composition may really crystallise or unmix. VASP then calculated the cells in r²SCAN+rVV10 at one k-point, without spin. A cell counts as relaxed if no force is over 0.15 eV/Å. A learned potential proposes how the ions follow a strain or a field, and directions in which it slides are pinned. That can leave one cell's modulus a fifth too high. The moduli are Voigt's averages, an upper bound. Neighbours are counted within 1.32 times the cation's usual distance to its three nearest anions, and their means are over the cations. The mean bond length averages each kind of bond's median. The formation energy is from the elements' crystals and molecules, whose runs had their own cutoff and k-meshes, with no correction. The electrons' responses are plain r²SCAN's. The spectrum is of independent electrons on a finer mesh, with the empty bands raised by HSE06's shift. Tauc's line is fitted where α is 30,000 to 200,000 per cm, and no gap is given where it ends well below the cells' lowest transitions. The index is at 633 nm, from ε∞ in a finite field, with that spectrum's dispersion.", "check_against_measurements": {"summary": "Against measurements on dense films and bulk glasses of oxides and oxynitrides, this method's mean error, and its root-mean-square error in a change, were: density 1% low and 5% (45 cases); Young's modulus 18% low and 21% (29 cases); index 1% high and 3% (34 cases); dielectric constant κ 3% low and 37% (76 cases); Tauc gap 13% low and 23% (31 cases, and 1 with no value). Over amorphous materials of all sorts, they were 1% high and 2% for 50 bond lengths, and 1% high and 13% for 53 coordination numbers. No formation energy or thermal conductivity was compared.", "properties": {"density": {"bar": "met", "least_change_taken_as_resolved": "12%"}, "Young's modulus": {"bar": "missed, with an error in a change of 21% (23% among films), against a bar of 11% and 64% for predicting no change", "least_change_taken_as_resolved": "26%"}, "refractive index": {"bar": "missed, with an error in a change of 4.1% among films, against a bar of 3.5% and 19% for predicting no change", "least_change_taken_as_resolved": "7%"}, "dielectric constant κ": {"bar": "missed, with an error in a change of 37% (45% among films), against a bar of 15% and 90% for predicting no change", "least_change_taken_as_resolved": "45%"}, "Tauc gap": {"bar": "missed, with an error in a change of 23%, against a bar of 9% and 39% for predicting no change", "least_change_taken_as_resolved": "26%"}, "mean bond length": {"bar": "missed, with an error in a change of 2.7% among films, against a bar of 2% and 22% for predicting no change", "least_change_taken_as_resolved": "4%"}, "mean coordination number": {"bar": "missed, with an error in a change of 13% (15% among films), against a bar of 10% and 69% for predicting no change", "least_change_taken_as_resolved": "17%"}}}, "atoms_in_the_cell": {"Al": 7, "Ba": 2, "N": 19, "O": 39, "Si": 20, "Y": 10}, "density_g_per_cm3": 3.742, "youngs_modulus_gpa": 115.261, "mean_coordination": 4.897, "mean_bond_length_angstrom": 2.042, "formation_energy_ev_per_atom": -2.639, "static_dielectric_constant": 10.711, "refractive_index": 1.857, "tauc_gap_ev": 4.659, "bulk_modulus_gpa": 98.909, "shear_modulus_gpa": 44.135, "electronic_dielectric_constant": 3.359, "hse06_gap_between_levels_at_gamma_ev": 4.741, "failures": [], "structure_from_the_learned_potential": {"cubic_cell_side_angstrom": 10.76, "positions_angstrom": {"Al": [[4.506, 6.544, 4.713], [4.884, 0.589, 2.412], [1.474, 1.544, 4.371], [7.272, 4.851, 9.229], [2.899, 2.848, 0.914], [2.772, 4.396, 3.599], [4.461, 1.087, 10.646]], "Ba": [[10.41, 5.061, 0.695], [9.835, 9.729, 9.495]], "N": [[2.579, 0.495, 5.322], [7.369, 9.451, 5.503], [4.79, 10.443, 6.434], [7.827, 6.611, 2.193], [1.845, 8.453, 3.794], [3.042, 8.726, 1.194], [10.037, 5.509, 7.101], [4.149, 3.085, 7.265], [5.823, 0.103, 0.855], [6.322, 6.725, 4.593], [1.368, 7.435, 7.535], [3.48, 2.642, 9.973], [6.631, 4.19, 3.221], [3.729, 4.097, 2.041], [5.988, 7.97, 7.533], [3.922, 4.794, 4.983], [10.026, 2.874, 7.239], [4.393, 9.877, 3.499], [3.591, 10.471, 9.723]], "O": [[1.504, 8.785, 9.763], [0.866, 0.78, 2.886], [6.922, 1.911, 6.998], [9.577, 7.856, 0.504], [6.007, 2.871, 1.023], [4.408, 5.672, 7.453], [5.007, 1.428, 4.116], [10.616, 1.478, 5.167], [1.844, 5.81, 2.798], [4.161, 7.295, 3.102], [0.891, 0.511, 7.504], [1.25, 0.076, 0.349], [8.554, 9.143, 2.678], [7.656, 4.745, 7.498], [5.702, 4.244, 9.391], [10.379, 7.101, 2.863], [1.992, 6.226, 10.168], [5.959, 7.995, 0.881], [9.145, 0.243, 6.988], [3.544, 1.309, 1.527], [9.121, 8.398, 7.293], [9.385, 3.6, 2.769], [8.17, 1.244, 9.422], [1.908, 4.79, 6.911], [7.723, 1.509, 2.964], [3.76, 7.637, 5.948], [9.746, 0.876, 1.223], [7.408, 6.315, 10.149], [6.757, 10.254, 8.233], [10.163, 9.507, 5.128], [8.133, 3.03, 4.987], [1.545, 3.283, 4.152], [8.659, 5.644, 4.614], [8.928, 4.175, 9.496], [1.127, 2.682, 1.023], [5.566, 1.617, 9.117], [5.591, 5.531, 1.123], [0.766, 6.308, 5.111], [3.71, 7.724, 8.836]], "Si": [[2.432, 9.751, 10.738], [3.251, 8.727, 2.882], [4.685, 3.122, 8.922], [6.177, 9.525, 6.786], [4.467, 7.294, 7.398], [8.928, 9.568, 6.207], [2.05, 7.42, 9.06], [7.354, 5.759, 3.669], [1.037, 6.998, 3.638], [7.001, 1.131, 8.345], [7.998, 3.065, 3.384], [3.505, 4.554, 6.64], [4.184, 0.144, 4.921], [0.826, 6.046, 6.795], [5.454, 4.067, 1.908], [9.292, 4.201, 7.869], [9.158, 7.776, 2.017], [6.788, 6.628, 0.822], [0.578, 1.176, 1.324], [10.379, 1.325, 6.837]], "Y": [[10.185, 3.985, 5.07], [1.519, 9.162, 5.886], [7.576, 1.433, 0.718], [3.435, 6.386, 1.084], [3.103, 0.939, 7.726], [5.918, 2.986, 5.536], [5.419, 9.177, 9.891], [7.928, 6.74, 6.478], [6.451, 8.647, 3.384], [9.499, 0.215, 3.49]]}}, "structure_relaxed_by_dft": {"cubic_cell_side_angstrom": 10.756, "positions_angstrom": {"Al": [[4.511, 6.545, 4.705], [4.922, 0.597, 2.41], [1.459, 1.536, 4.38], [7.218, 4.889, 9.212], [2.9, 2.827, 0.902], [2.763, 4.38, 3.586], [4.492, 1.09, 10.627]], "Ba": [[10.438, 5.038, 0.689], [9.832, 9.719, 9.512]], "N": [[2.579, 0.492, 5.324], [7.372, 9.458, 5.508], [4.787, 10.436, 6.433], [7.858, 6.562, 2.183], [1.86, 8.447, 3.775], [3.08, 8.716, 1.175], [10.011, 5.512, 7.108], [4.138, 3.09, 7.248], [5.851, 0.118, 0.836], [6.33, 6.712, 4.59], [1.365, 7.424, 7.544], [3.472, 2.62, 9.955], [6.617, 4.177, 3.231], [3.735, 4.08, 2.033], [5.985, 7.968, 7.528], [3.905, 4.803, 4.968], [10.006, 2.882, 7.257], [4.4, 9.885, 3.493], [3.617, 10.467, 9.717]], "O": [[1.513, 8.793, 9.758], [0.842, 0.772, 2.906], [6.923, 1.9, 6.982], [9.562, 7.835, 0.494], [6.058, 2.929, 0.983], [4.369, 5.677, 7.443], [5.004, 1.444, 4.125], [10.612, 1.483, 5.192], [1.847, 5.796, 2.802], [4.171, 7.295, 3.092], [0.887, 0.534, 7.536], [1.267, 0.064, 0.372], [8.567, 9.114, 2.696], [7.621, 4.74, 7.48], [5.644, 4.291, 9.377], [10.389, 7.08, 2.853], [1.974, 6.226, 10.179], [6.029, 8.05, 0.961], [9.143, 0.236, 7.001], [3.584, 1.31, 1.521], [9.117, 8.391, 7.307], [9.351, 3.551, 2.697], [8.195, 1.247, 9.4], [1.879, 4.774, 6.886], [7.668, 1.481, 2.949], [3.766, 7.646, 5.938], [9.739, 0.847, 1.218], [7.315, 6.377, 10.107], [6.746, 10.252, 8.24], [10.166, 9.507, 5.132], [8.149, 2.99, 4.962], [1.537, 3.273, 4.149], [8.671, 5.611, 4.611], [8.865, 4.205, 9.509], [1.128, 2.663, 1.028], [5.586, 1.654, 9.116], [5.588, 5.564, 1.149], [0.748, 6.34, 5.12], [3.711, 7.713, 8.846]], "Si": [[2.453, 9.749, 10.731], [3.267, 8.73, 2.868], [4.665, 3.132, 8.907], [6.176, 9.525, 6.788], [4.464, 7.295, 7.399], [8.928, 9.56, 6.214], [2.046, 7.418, 9.063], [7.361, 5.739, 3.67], [1.044, 6.994, 3.637], [7.006, 1.133, 8.34], [7.974, 3.038, 3.358], [3.484, 4.553, 6.62], [4.188, 0.152, 4.921], [0.806, 6.046, 6.797], [5.457, 4.078, 1.899], [9.262, 4.207, 7.882], [9.163, 7.748, 2.018], [6.795, 6.647, 0.837], [0.574, 1.16, 1.337], [10.365, 1.33, 6.86]], "Y": [[10.178, 3.949, 5.091], [1.544, 9.14, 5.872], [7.601, 1.467, 0.691], [3.419, 6.37, 1.09], [3.099, 0.941, 7.733], [5.929, 3.005, 5.537], [5.437, 9.151, 9.916], [7.93, 6.745, 6.471], [6.449, 8.634, 3.363], [9.463, 0.217, 3.507]]}}, "run_times": ["melt and quench on the learned potential PET-MAD-S 1.6 (with VASP's single points, to correct its pressure), 6 runs (97 to 102 atoms): 3,398 to 3,812 s each on 4 vCPUs (Intel Xeon).", "r²SCAN+rVV10 relaxation in VASP, 6 runs (97 to 102 atoms): 378 to 1,157 s each on 16 vCPUs (AMD EPYC, Intel Xeon).", "r²SCAN response to a field in VASP, 4 runs (97 to 102 atoms): 1,113 to 1,707 s each on 16 vCPUs (AMD EPYC, Intel Xeon).", "r²SCAN+rVV10 force constants in VASP, 4 runs (97 to 102 atoms): 418 to 1,083 s each on 16 vCPUs (AMD EPYC, Intel Xeon).", "r²SCAN+rVV10 elastic constants in VASP, 6 runs (97 to 102 atoms): 802 to 1,478 s each on 16 vCPUs (AMD EPYC, Intel Xeon).", "HSE06 levels in VASP, 4 runs (97 to 102 atoms): 162 to 285 s each on 16 vCPUs (AMD EPYC).", "r²SCAN optical spectrum in VASP, 4 runs (97 to 102 atoms): 687 to 877 s each on 16 vCPUs (AMD EPYC)."]}